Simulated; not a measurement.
{"formula": "Fe3O2F2", "space_group": "Pmma", "property": "magnetic ground state among collinear orders", "method": {"name": "r²SCAN+U (U = 2.5 eV on Fe)", "program": "dft", "known_error": "On oxides and halides with a U in our tests, it told rightly whether a magnet has a net moment or is an antiferromagnet in 158 of 184, missed measured ordered moments by 0.3 μB on average, and gave an order to 10 of 11 that really have none. Its competing phases and elements may have used any of our builds. Put on one zero, their energies agreed within 0.13 meV per atom in nine of ten, but about one magnetic run in fifty ended in another state."}, "notes": ["The moments are spins alone, and a site's is that within a sphere whose radius is about 0.4 of its atom's shortest bond.", "A label such as Fe1 counts that element's sites, in the structure's order.", "In our tests on oxides, the gap in r²SCAN with a U missed measured ones by 0.5 eV on average, and was about as often too wide as too narrow."], "caution": "Some of these results are doubtful; see the notes after them.", "structure": {"cell": {"a": 6.291, "b": 3.193, "c": 8.355}, "sites": [["Fe", "2a", 0, 0, 0], ["Fe", "2e", 0.25, 0, 0.3183], ["Fe", "2f", 0.25, 0.5, 0.7296], ["O", "4i", 0.0349, 0, 0.7683], ["F", "2f", 0.25, 0.5, 0.0172], ["F", "2f", 0.25, 0.5, 0.4783]], "relaxed_in": "r²SCAN+U (U = 2.5 eV on Fe)", "starting_structure": "a calculated one from the Materials Project"}, "values": {"magnetic_order": "ferrimagnetic", "kind_of_order_is_decided_in_this_method": true, "net_moment_μB_per_formula_unit": 0.0, "site_moments_μB": {"Fe1": [3.31, -3.31], "Fe2": 3.26, "Fe3": -3.45, "O": [0.03, -0.03], "F2": 0.04}, "list_of_orders": [{"order": "the ground state's order (spins opposed in half of the Fe1–Fe2 pairs at 3.14 Å, none of the Fe2–Fe2 pairs at 4.34 Å, all of the Fe1–Fe1 pairs at 4.49 Å and all of the Fe2–Fe3 pairs at 5.23 Å)", "energy_meV_per_magnetic_atom": -64}, {"order": "spins opposed in half of the Fe1–Fe2 pairs at 3.14 Å, none of the Fe2–Fe2 pairs at 4.34 Å, all of the Fe1–Fe1 pairs at 4.49 Å and none of the Fe2–Fe3 pairs at 5.23 Å", "energy_meV_per_magnetic_atom": -64}, {"order": "spins opposed in all of the Fe1–Fe2 pairs at 3.14 Å, none of the Fe2–Fe2 pairs at 4.34 Å, all of the Fe1–Fe1 pairs at 4.49 Å and half of the Fe2–Fe3 pairs at 5.23 Å", "energy_meV_per_magnetic_atom": -64}, {"order": "parallel spins", "energy_meV_per_magnetic_atom": 0}]}, "ground_state": {"method": "r²SCAN+U", "program": "dft", "energy_above_hull_meV_per_atom": 57}, "notes_on_the_results": {"notes": ["By their coarse meshes of k-points, the list's energies can be several meV off.", "Another structure of this formula, one from the Materials Project in space group P2_1/c, lies 12 meV per atom below the crystal.", "The lowest calculated mixture of competing phases rests on the fitted energy of Fe, with which that metal's compounds are usually off by 0.1 eV for each of its atoms, and seldom by over 0.3. Alloys and other metal-rich compounds of Fe are left out in r²SCAN+U, and one of them might lower the mixture.", "Spins are opposed in half of the Fe1–Fe2 pairs at 3.09 Å and in all of the Fe1–Fe1 pairs at 3.15 Å. The pairs that F bridges at over 140° are Fe–F–Fe at 4.48 Å (173°), all opposed.", "This is the lowest state found from 35 collinear starts. The list's distances and energies, per Fe, are from rougher runs with fewer k-points, on the structure relaxed from parallel spins. With the two compared states relaxed and with the full k-points, this state lies 67 meV per Fe below parallel spins. The list leaves out further states, from −64 up.", "In its magnetic order, a distortion strains the crystal by up to 0.3% and shifts atoms by up to 0.02 Å, which is averaged out in the structure that is given.", "The electrons with a U may settle in several states, and this is the lowest that a search found in this cell."]}}